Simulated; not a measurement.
{"formula": "HfTiCo2Ir2Zn2", "space_group": "P-4m2", "property": "magnetic ground state among collinear orders", "method": {"name": "r²SCAN", "program": "dft", "known_error": "On metals of V to Ni other than oxides and halides in our tests, it told rightly whether a magnet has a net moment or is an antiferromagnet in 82 of 96, made strong magnets' net moments 14% too large on average, and gave moments to 13 of 22 that have no magnetic order. Its competing phases and elements may have used any of our builds. Put on one zero, their energies agreed within 0.13 meV per atom in nine of ten, but about one magnetic run in fifty ended in another state."}, "notes": ["The moments are spins alone, and a site's is that within a sphere whose radius is about 0.4 of its atom's shortest bond.", "The values with spin–orbit coupling rest on a further run, with no atom moved and the spins started along c. All the others leave it out.", "r²SCAN puts the magnetic metals Cr, Fe and Co too low in energy beside many of their compounds, so one that has been made can seem unstable, most of all where that element is among its competing phases.", "Plain r²SCAN's moments in the antiferromagnetic metals that we tested were about right where the measured ones are large, but 1 to 2 μB too high where those are about 2 μB or less. Plain r²SCAN also gives moments, small or large, to many metals that have no magnetic order."], "caution": "Some of these results are doubtful; see the notes after them.", "values": {"magnetic_order": "antiferromagnetic", "kind_of_order_is_decided_in_this_method": true, "net_moment_μB_per_formula_unit": 0.0, "site_moments_μB": {"Co": [1.19, -1.19]}, "with_spin_orbit": {"sizes_of_spin_moments_μB": {"Co": 1.22}}, "without_it_on_the_same_k_points": {"sizes_of_spin_moments_μB": {"Co": 1.22}}, "list_of_orders": [{"order": "the ground state's order (spins opposed in half of the Co–Co pairs at 4.20 Å, all at 4.28 Å, half at 4.39 Å and all at 6.11 Å)", "energy_meV_per_magnetic_atom": -35}, {"order": "spins opposed in half of the Co–Co pairs at 4.20 Å, all at 4.28 Å, half at 4.39 Å and none at 6.11 Å", "energy_meV_per_magnetic_atom": -33}, {"order": "spins opposed in all of the Co–Co pairs at 4.20 Å, none at 4.28 Å, all at 4.39 Å and none at 6.11 Å", "energy_meV_per_magnetic_atom": -28}, {"order": "spins opposed in all of the Co–Ti pairs at 2.59 Å, none of the Co–Co pairs at 4.20 Å, none at 4.28 Å, all at 4.39 Å and all at 6.11 Å (0.3 μB on Ti)", "energy_meV_per_magnetic_atom": -8.7}, {"order": "parallel spins (0.3 μB on Ti and 0.9 μB on Co)", "energy_meV_per_magnetic_atom": 0}]}, "structure": {"cell": {"a": 4.303, "c": 6.044}, "sites": [["Hf", "1a", 0, 0, 0], ["Ti", "1c", 0.5, 0.5, 0.5], ["Co", "2g", 0, 0.5, 0.2601], ["Ir", "2g", 0, 0.5, 0.7395], ["Zn", "1b", 0.5, 0.5, 0], ["Zn", "1d", 0, 0, 0.5]], "relaxed_in": "r²SCAN", "starting_structure": "a calculated one from the Open Quantum Materials Database"}, "ground_state": {"method": "r²SCAN", "program": "dft", "energy_above_hull_meV_per_atom": 48}, "notes_on_the_results": {"notes": ["By their coarse meshes of k-points, the list's energies can be several meV off.", "Spins are opposed in half of the Co–Co pairs at 4.20 Å and in all at 4.30 Å. The spins form (111) layers 1.4 Å apart, two up and two down.", "This is the lowest state found from ten collinear starts. The list's distances and energies, per Co, are from rougher runs with fewer k-points, on the structure relaxed from parallel spins. With the two compared states relaxed and with the full k-points, this state lies 37 meV per Co below parallel spins. The list leaves out further states, from −14.1 up."]}}